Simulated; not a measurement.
{"formula": "PNH2F2", "space_group": "P2_1/c", "property": "spin–orbit splittings at the band edges", "method": {"name": "r²SCAN with spin–orbit coupling", "program": "dft", "known_error": "In our tests on 11 semiconductors with no atom heavier than tellurium, r²SCAN's split-off energies were typically 5% under the measured ones (in Carrier and Wei, arXiv:cond-mat/0403409), while its gaps are usually too narrow, and its spin splittings have had only one test against measurement (Sakano et al., arXiv:1205.3005)."}, "notes": ["The bands, and so the gap, were made self-consistent with spin–orbit coupling, with no atom moved.", "The crystal has an inversion, which with time reversal keeps every level twofold, so no band's spins are split.", "Coordinates of k are in the reciprocal axes of the conventional cell.", "The remaining notes are on the crystal's structure and ground state.", "In a crystal of molecules, the gap in r²SCAN+rVV10 was typically 35 to 45% narrower than by G₀W₀ in our tests."], "values": {"r²SCAN_gap_without_the_coupling_eV": 4.81, "r²SCAN_gap_with_the_coupling_eV": 4.81, "valence_top_at": "near k = (0.06, 0, −0.38)", "conduction_bottom_at": "near k = (0.07, 0.02, 0.45)", "valence_spin_splitting_meV": 0, "valence_spin_splitting_coefficient_α_eV_Å": 0, "conduction_spin_splitting_meV": 0, "conduction_spin_splitting_coefficient_α_eV_Å": 0}, "structure": {"cell": {"a": 5.133, "b": 12.223, "c": 4.73, "beta": 114.42}, "sites": [["P", "4e", 0.221, 0.0848, 0.3621], ["N", "4e", 0.0659, 0.6629, 0.2647], ["H", "4e", 0.0817, 0.7265, 0.4116], ["H", "4e", 0.255, 0.6243, 0.3178], ["F", "4e", 0.3055, 0.0846, 0.0665], ["F", "4e", 0.4551, 0.1755, 0.5447]], "relaxed_in": "r²SCAN+rVV10", "starting_structure": "a measured one from the Crystallography Open Database"}, "ground_state": {"method": "r²SCAN+rVV10", "program": "dft", "energy_above_hull_meV_per_atom": 130, "magnetic_order": "none"}, "notes_on_the_results": {"notes": ["Without the coupling, neither edge is a threefold level that lies clear of the other bands, so no split-off energy is given.", "The remaining notes are on the crystal's structure and ground state.", "Its volume ends 9% smaller than in the measured structure from which it began. The calculation leaves out thermal and zero-point expansion."]}, "run_times": {"this_property": ["r²SCAN single point (24 atoms, 48 k-points): 10 s on 4 vCPUs (Intel Xeon).", "r²SCAN single point (24 atoms, 168 k-points): 5 s on 16 vCPUs (AMD EPYC).", "r²SCAN single point with band energies, 3 runs (24 atoms, 48 k-points): from 6 s (bands at 34 k-points) to 9 s (bands at 110 k-points) on 16 vCPUs (AMD EPYC), summing to 22 s.", "r²SCAN+SOC single point with band energies (24 atoms, 48 k-points, with a search for the band edges over many further k-points): 13 s on 16 vCPUs (AMD EPYC).", "Together these used 11 vCPU-minutes."]}}